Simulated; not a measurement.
{"formula": "C18H28MnN6O2S2", "space_group": "P-1", "property": "magnetic ground state among collinear orders", "method": {"name": "r²SCAN+rVV10", "program": "dft", "known_error": "On insulators without a U in our tests, it told rightly whether a magnet has a net moment or is an antiferromagnet in 124 of 135, missed measured ordered moments by 0.4 μB on average, and gave an order to 9 of 22 that really have none. Its competing phases and elements may have used any of our builds. Put on one zero, their energies agreed within 0.13 meV per atom in nine of ten, but about one magnetic run in fifty ended in another state."}, "notes": ["The moments are spins alone, and a site's is that within a sphere whose radius is about 0.4 of its atom's shortest bond.", "Without a U, the gap in r²SCAN+rVV10 of a compound with moments on an open d shell can be several times too narrow."], "caution": "Some of these results are doubtful; see the notes after them.", "structure": {"cell": {"a": 6.968, "b": 8.24, "c": 10.097, "alpha": 75.68, "beta": 84.12, "gamma": 77.88}, "sites": [["N", "2i", 0.0862, 0.2135, 0.8402], ["N", "2i", 0.1334, 0.0751, 0.1519], ["N", "2i", 0.2279, 0.63, 0.5422], ["H", "2i", -0.0031, 0.3803, 0.9659], ["H", "2i", 0.0059, 0.8437, 0.5587], ["H", "2i", 0.0694, 0.6335, 0.7984], ["H", "2i", 0.1812, 0.0724, 0.695], ["H", "2i", 0.18, 0.5748, 0.3555], ["H", "2i", 0.2391, 0.8881, 0.4859], ["H", "2i", 0.274, 0.3048, 0.5164], ["H", "2i", 0.2063, 0.8065, 0.6637], ["H", "2i", 0.3238, 0.7323, 0.3439], ["H", "2i", 0.3516, 0.6343, 0.1313], ["H", "2i", 0.3584, 0.8507, 0.8697], ["H", "2i", 0.4256, 0.5137, 0.4048], ["H", "2i", 0.4797, 0.807, 0.1044], ["H", "2i", 0.4528, 0.3487, 0.9957], ["Mn", "1a", 0, 0, 0], ["C", "2i", 0.0593, 0.3701, 0.8647], ["C", "2i", 0.1018, 0.5117, 0.7705], ["C", "2i", 0.1628, 0.1981, 0.7153], ["C", "2i", 0.1655, 0.8013, 0.5637], ["C", "2i", 0.183, 0.4953, 0.639], ["C", "2i", 0.2147, 0.33, 0.6143], ["C", "2i", 0.2507, 0.1067, 0.2128], ["C", "2i", 0.2924, 0.611, 0.4044], ["C", "2i", 0.4243, 0.7233, 0.0548], ["O", "2i", 0.2836, 0.8198, 0.9568], ["S", "2i", 0.4088, 0.15, 0.3004]], "relaxed_in": "r²SCAN+rVV10", "starting_structure": "a measured one from the Crystallography Open Database"}, "values": {"magnetic_order": "ferromagnetic", "kind_of_order_is_decided_in_this_method": false, "net_moment_μB_per_formula_unit": 5.0, "magnetisation_T": 0.11, "site_moments_μB": {"Mn": 4.17}, "list_of_orders": [{"order": "spins opposed in all of the Mn–Mn pairs at 6.97 Å, none at 8.24 Å and all at 10.10 Å", "energy_meV_per_magnetic_atom": -0.4}, {"order": "spins opposed in all of the Mn–Mn pairs at 6.97 Å, all at 8.24 Å and all at 10.10 Å", "energy_meV_per_magnetic_atom": -0.4}, {"order": "spins opposed in all of the Mn–Mn pairs at 6.97 Å, none at 8.24 Å and none at 10.10 Å", "energy_meV_per_magnetic_atom": -0.3}, {"order": "spins opposed in all of the Mn–Mn pairs at 6.97 Å, all at 8.24 Å and none at 10.10 Å", "energy_meV_per_magnetic_atom": -0.3}, {"order": "parallel spins", "energy_meV_per_magnetic_atom": 0}]}, "ground_state": {"method": "r²SCAN+rVV10", "program": "dft", "energy_above_hull_meV_per_atom": 181}, "notes_on_the_results": {"notes": ["By their coarse meshes of k-points, the list's energies can be several meV off.", "The lowest orders that were compared lie within 1 meV per magnetic atom of each other, so in this method the crystal would order only below about 10 K, if at all, unless other pairs of spins couple more strongly.", "Its volume ends 6% smaller than in the measured structure from which it began. The calculation leaves out thermal and zero-point expansion.", "The magnetic order is undecided, since the lowest states are too close to rank with confidence. One of them has opposed spins and no net moment, and the values are for another.", "No state is clearly lower than this one, of those found from eight collinear starts. The list's distances and energies, per Mn, are from rougher runs with fewer k-points, on the structure relaxed from parallel spins. With the full k-points, and relaxed only where that promised a gain, the best other state lies 0.3 meV per Mn lower. That is so slight that parallel spins are shown by convention. In the rougher runs, an opposed order at −0.3 meV per Mn has a gap in r²SCAN+rVV10 that is 0.06 eV wider than parallel spins'. The list leaves out further states, from −0.1 up.", "Other spin states of Mn were relaxed from the one that is given, of a net 5 μB per Mn, with any net moment held. They kept its symmetry, so another distortion could lower them. The state of 3 μB lies 809 meV per Mn higher. Holding a net 1 μB per Mn in place of 5 costs 1.8 eV with no atom moved, so that wasn't relaxed."]}}